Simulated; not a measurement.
{"what": "The least recoil energy that knocks Al off a surface, as in sputtering and in the ion step of plasma atomic layer etching", "surface": "bare RuAl(110)", "kick": "It's given to the Al atom, along the outward normal.", "series": "Other records change the material, its ending, the modifier, its coverage, the kicked atoms or the angle.", "method": "Born–Oppenheimer molecular dynamics in plane-wave PAW DFT, with r²SCAN in VASP, a cutoff of 400 eV and no dipole correction. It has a shifted 2×2 mesh, Gaussian smearing of 0.2 eV, whose free energy it follows, and the PAW files Al and Ru.", "search": "The kicked atoms are given one common velocity, and the rest start still, at 0 K. Velocity Verlet moves them on VASP's forces, with no thermostat and a time step that keeps each move under about 0.1 Å. As bonds stretch, the electrons are solved again from spin-polarised starts, and a lower state is taken. A trial near the threshold then goes back to about where that state became the lower. The energy that it still gains is added to the outward motion of the kicked atoms and their ligands. A trial ends once the leading atom has turned back, or has come clear, with whatever it carries, by 2.5 Å more than the covalent radii's sum and at least 4 Å, or by 0.8 Å less once it's over the whole slab and pulled by under 0.2 eV/Å. One that does neither in 1.6 ps or 700 steps, or that nears the slab's next image, counts as not leaving. One that is clear counts as leaving if it has energy to spare. That is its kinetic energy along the normal, less the binding that remains and the numerical drift of the total energy, of which a hot molecule, or one with atoms that weren't kicked, is charged only its rise's share. The binding comes from the slab and the fragment calculated apart, each neutral and as it stands. Kicks are tried until one that takes it off and one that doesn't lie within 6%. That assumes that a stronger kick never does less, which can fail where the atom runs into others or can take them with it. Where that seemed likely, a weaker kick was tried too.", "limits": "This is one site and one direction, and counts only the first flight. What leaves is taken to be neutral, and the electrons stay in their lowest state that was found. Their total spin is free to change, which a real flight may be too quick for, and would then cost more. There are no vibrations, which would spread the threshold, and no spin–orbit coupling, which would lower it for a heavy open-shell atom. It isn't the ion energy at which sputtering begins, since an ion passes on only part of its energy, and that has to be turned outwards.", "check_against_measurements": "Three thresholds in r²SCAN were checked against electron-beam damage. A threshold's largest part is the energy to free an atom, which was checked by 24 elements' cohesive energies, without zero-point or spin–orbit terms. In r²SCAN those are a mean of 0.36 eV (6%) off, and the differences between elements 0.51 eV (25%), of which 94% have the right sign. The three thresholds meet the marks that were set beforehand, and those differences miss theirs, of 20%. Neither check has a surface of this sort, so it's unchecked.", "slab": "Al₃₂Ru₃₂, over 100 Å². The slab was cut from the bulk crystal, with 4 atomic layers. The lowest 2 are held at the bulk's places. In r²SCAN+rVV10 this slab is slightly lower with weak magnetic moments, which may be an artefact of the functional. Its lattice is r²SCAN+rVV10's, from our DFT code. Its free atoms were relaxed in r²SCAN in VASP, to a largest force of 0.03 eV/Å. The relaxation was local, and in this one cell, so it can miss a reconstruction of the real face.", "threshold_in_r²SCAN": {"eV": 7.42, "between_eV": [7.413, 7.821], "found": "where the spare energy vanishes, by interpolation", "the_Al_leaves_just_above_it_as": "Al", "ratio_to_the_frozen_removal_energy": 1.04}, "doubts": ["Some of these results are doubtful; see the notes after them."], "the_kicked_atoms": {"about": "In r²SCAN, before the kick. Bonds are judged by distance, up to 1.25 times the covalent radii's sum, but none is counted between a compound's cations, and only one for an H on a non-metal. Bader's charges scatter by about 0.1 e between like atoms.", "kicked_mass_Da": 27.0, "depth_of_the_Al_under_the_highest_atom_Å": 0.01, "bonds_to_the_rest_Å": {"Al–Ru": [2.57, 2.57, 2.58, 2.58, 2.58, 2.58], "Al–Al": [2.97, 2.97, 2.98, 2.98]}, "Bader_charges_e": {"the_kicked_Al": 1.64, "mean_of_the_atoms_that_hold_it": {"Al": 1.85, "Ru": -1.82}}}, "frozen_removal_energy": {"about": "The energy to take the kicked atoms far away with every atom frozen, theirs and the slab's, as single points on the r²SCAN structure. The slab and the free atoms are each neutral, and each the lowest that a few starting spins led to. The other methods start from r²SCAN's electronic states, and only rVV10 has long-range dispersion. Nothing relaxes, so it's more than a desorption energy.", "eV": {"r²SCAN": 7.14, "r²SCAN+rVV10": 7.36, "PBEsol": 7.46, "RPBE": 6.28}, "the_methods": "agree that it costs energy", "spread_eV": 1.19, "spread_%_of_r²SCAN's": 16.6, "moments_in_r²SCAN_μB": {"free Al": 1, "the slab that is left": 2.12}, "note": "The slab that is left has 0.0 μB in PBEsol and 0.0 μB in RPBE."}, "trials_in_r²SCAN": [{"kick_eV": 7.413, "after_fs": 119, "steps_calculated": 53, "highest_rise_Å": 4.66, "kinetic_energy_along_the_normal_eV": 0.46, "drift_of_the_total_energy_%_of_the_kick": -0.1}, {"kick_eV": 7.821, "after_fs": 103, "steps_calculated": 52, "highest_rise_Å": 4.63, "kinetic_energy_along_the_normal_eV": 0.89, "binding_that_remains_eV": 0.24, "spare_eV": 0.65, "drift_of_the_total_energy_%_of_the_kick": -0.1}, {"kick_eV": 10.3, "after_fs": 71, "steps_calculated": 52, "highest_rise_Å": 4.57, "kinetic_energy_along_the_normal_eV": 3.63, "binding_that_remains_eV": 0.53, "spare_eV": 3.11, "gained_by_changes_of_spin_state_eV": 0.16, "drift_of_the_total_energy_%_of_the_kick": -0.1}], "the_slowest_flight_that_left": {"about": "In r²SCAN, after the kick of 7.821 eV. The rise, the kinetic energy and the pull are along the normal, for the centre of mass of the kicked atoms with any ligands that hung on them, less any that have broken away. Their moment is that within the PAW spheres, which hold only part of it.", "columns": ["fs", "rise_Å", "kinetic_energy_eV", "the_cell's_potential_energy_eV", "pull_back_eV_per_Å", "moment_μB"], "rows": [[7.29, 0.54, 7.29, 0.53, 1.62, 0.0], [15.0, 1.08, 6.22, 1.59, 2.34, 0.0], [22.0, 1.52, 5.1, 2.69, 2.62, 0.0], [31.51, 2.05, 3.8, 3.95, 2.15, 0.0], [42.53, 2.59, 2.84, 4.86, 1.48, 0.0], [52.99, 3.03, 2.25, 5.42, 1.19, 0.0], [67.28, 3.57, 1.68, 5.95, 0.98, 0.0], [80.96, 4.01, 1.29, 6.32, 0.76, 0.0], [100.01, 4.54, 0.93, 6.67, 0.54, 0.0]], "hardest_pull_eV_per_Å": 2.62, "at_a_rise_of_Å": 1.52, "as_Al_comes_clear": {"angle_from_the_normal_deg": 0, "kinetic_energy_of_its_sideways_motion_eV": 0.0, "kinetic_energy_of_the_slab_eV": 0.22, "largest_move_of_an_atom_of_the_slab_Å": 0.17}}, "least_energy_of_a_particle_that_could_give_the_kick": {"about": "By the kinematics of one elastic head-on collision, from the r²SCAN threshold. They hold only for one direct hit from behind the atom, as by an electron that has crossed a thin foil, and aren't thresholds for a plasma's ions.", "an_ion_eV": {"He": 16.5, "Ne": 7.57, "Ar": 7.71, "Kr": 10.1, "Xe": 13.1}, "an_electron_keV": 84.3}, "tests_of_the_method": {"The frozen removal energy in r²SCAN on a Γ-centred 3×3 mesh": {"eV": 7.15, "difference_eV": 0.01, "difference_%": 0.1}}, "structure": {"about": "In Å, with atoms counted from 0.", "cell": [[11.907, 0.0, 0.0], [-5.954, 8.42, 0.0], [0.0, 0.0, 20.3]], "symbols": ["Ru", "Ru", "Ru", "Ru", "Ru", "Ru", "Ru", "Ru", "Al", "Al", "Al", "Al", "Al", "Al", "Al", "Al", "Ru", "Ru", "Ru", "Ru", "Ru", "Ru", "Ru", "Ru", "Al", "Al", "Al", "Al", "Al", "Al", "Al", "Al", "Ru", "Ru", "Ru", "Ru", "Ru", "Ru", "Ru", "Ru", "Al", "Al", "Al", "Al", "Al", "Al", "Al", "Al", "Ru", "Ru", "Ru", "Ru", "Ru", "Ru", "Ru", "Ru", "Al", "Al", "Al", "Al", "Al", "Al", "Al", "Al"], "positions": [[-2.977, 6.315, 2.0], [0.0, 2.105, 2.0], [0.0, 6.315, 2.0], [2.977, 2.105, 2.0], [2.977, 6.315, 2.0], [5.954, 2.105, 2.0], [5.954, 6.315, 2.0], [8.93, 2.105, 2.0], [4.465, 0.0, 2.0], [1.488, 4.21, 2.0], [7.442, 0.0, 2.0], [4.465, 4.21, 2.0], [10.419, 0.0, 2.0], [7.442, 4.21, 2.0], [1.488, 0.0, 2.0], [-1.488, 4.21, 2.0], [2.977, 0.0, 4.105], [0.0, 4.21, 4.105], [5.954, 0.0, 4.105], [2.977, 4.21, 4.105], [8.93, 0.0, 4.105], [5.954, 4.21, 4.105], [0.0, 0.0, 4.105], [-2.977, 4.21, 4.105], [4.465, 2.105, 4.105], [1.488, 6.315, 4.105], [7.442, 2.105, 4.105], [4.465, 6.315, 4.105], [-1.488, 2.105, 4.105], [-4.465, 6.315, 4.105], [1.488, 2.105, 4.105], [-1.488, 6.315, 4.105], [2.977, 2.105, 6.2], [0.001, 6.315, 6.2], [5.954, 2.105, 6.2], [2.976, 6.315, 6.201], [8.931, 2.105, 6.2], [5.954, 6.315, 6.2], [0.0, 2.105, 6.201], [-2.977, 6.315, 6.201], [4.465, 4.21, 6.2], [7.442, 0.0, 6.2], [7.442, 4.21, 6.2], [10.419, 0.0, 6.2], [-1.488, 4.21, 6.2], [1.488, 0.0, 6.2], [1.488, 4.21, 6.2], [4.465, 0.0, 6.2], [2.977, 4.211, 8.31], [5.953, 0.001, 8.309], [5.954, 4.211, 8.309], [8.93, 0.001, 8.309], [-2.977, 4.21, 8.31], [0.0, 0.001, 8.31], [0.0, 4.211, 8.309], [2.977, 0.001, 8.309], [4.465, 6.315, 8.297], [7.442, 2.106, 8.297], [-4.465, 6.316, 8.297], [-1.489, 2.106, 8.297], [-1.489, 6.315, 8.297], [1.488, 2.106, 8.297], [1.488, 6.315, 8.297], [4.465, 2.107, 8.297]], "held_atoms": [0, 1, 2, 3, 4, 5, 6, 7, 8, 9, 10, 11, 12, 13, 14, 15, 16, 17, 18, 19, 20, 21, 22, 23, 24, 25, 26, 27, 28, 29, 30, 31], "kicked_atoms": [56], "direction_of_the_kick": [0, 0, 1], "moves_of_over_0.2_Å_by_the_end_of_the_trial_at_7.821_eV": {"Al 56": [0.0, 0.0, 4.63]}}, "notes_on_the_results": {"doubts": ["r²SCAN gives this metal's slab magnetic moments once the kicked atoms are gone, which the real one probably lacks."]}, "run_times": ["r²SCAN relaxation in VASP (64 atoms): 828 s on 32 vCPUs (AMD EPYC).", "single point in VASP (r²SCAN), 7 runs (63 to 64 atoms): 203 to 3,347 s each on 32 vCPUs (AMD EPYC, Intel Xeon).", "single points of a free atom or molecule in VASP, in several spin states (r²SCAN) (1 atoms): 30 s on 16 vCPUs (AMD EPYC).", "a leg of a r²SCAN trajectory in VASP, 4 runs (64 atoms): 2,904 to 5,155 s each on 32 vCPUs (AMD EPYC, Intel Xeon).", "single points in VASP (r²SCAN, r²SCAN+rVV10, PBEsol, RPBE), 2 runs (63 to 64 atoms): 330 to 1,265 s each on 32 vCPUs (AMD EPYC).", "single points of a free atom or molecule in VASP, in several spin states (r²SCAN, r²SCAN+rVV10, PBEsol, RPBE) (1 atoms): 40 s on 16 vCPUs (AMD EPYC).", "r²SCAN single point in VASP, with Bader's charges by critic2 (64 atoms): 333 s on 32 vCPUs (AMD EPYC)."]}